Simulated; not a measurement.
{"reaction": "[CoCl(H₂O)₅]²⁺ + e⁻ ⇌ [CoCl(H₂O)₅]⁺", "what": "Reduction of Co(III) with 1 × chloride, at a net charge of +2, to Co(II), with no proton", "ligand": {"name": "chloride", "as_a_neutral_molecule": "HCl", "SMILES_without_its_movable_protons,_and_with_its_donors_numbered": "[Cl-:1]"}, "about": "An equilibrium in water at 25 °C and infinite dilution, of the sort that decides what wet etches, cleans and polishes dissolve and keep in solution. A complex here has one central atom, and is given in its lowest form found, with whatever number of bound waters that has. Ions and ligands are crossed to fill series, so many of these species would really precipitate, polymerise or react further, or form too slowly to be seen, and none of that is considered.", "series": ["Reduction of M(III) with 1 × chloride, at a net charge of +2, to M(II), with no proton", "Reduction of Co(III) with 1 × L, at a net charge of +2, to Co(II), with no proton", "Reduction of Co(III) with n × chloride, at a net charge of +3 − n, to Co(II), with no proton", "Reduction of Co(III) with 1 × chloride, at a net charge of q, to Co(II), with no proton"], "method": {"solvent": "There are two models of the water, both inside a continuum. The fuller one gives each solute 12 explicit outer waters, beyond any that are bound to its centre. The other has no outer waters. The continuum has no hydrogen bonds, and hydrates small or highly charged ions too weakly, so without outer waters a reaction that neutralises charge is often too favourable by many powers of ten.", "structures": "The learned potential OrbMol-v2, with a cheap continuum and corrections from DFT, searched the number of bound waters, the donors, the protons' places, the shape and the conformation. The lowest forms were then relaxed in B3LYP-D4 by PySCF, in C-PCM water with SMD's radii, with def2-SVP on H to F, def2-TZVP on heavier atoms (less the main groups' f functions), and diffuse functions on N, chalcogens and halogens. They were ranked by their free energy in ωB97M-V, the main method, less 8 kJ/mol for each bound water, which is our estimate of its gain from outer waters. The lowest was given outer waters, as were any close second and any likely form with one or two more bound waters, which may last only among outer ones. The lowest of those was then taken, by that method and the potential's vibrations, or by DFT's own where those were in doubt. It's used in every method. The model with no outer waters uses the form from which that cluster was begun, which needn't be its own lowest. Except under its clusters, a species is described below as it is with no outer waters.", "outer_waters": "The learned potential searched about 250 arrangements of the outer waters on that form, and B3LYP-D4 relaxed the whole of the likeliest cluster in which the solute keeps its protons and ligands. Its vibrations are from one-sided differences of DFT's forces, less the potential's estimate of their anharmonic error. A solute X has the chemical potential of X(H₂O)₁₂, less that of (H₂O)₁₂ at a twelfth of the liquid's concentration. One minimum so stands for the liquid's many arrangements. Bound waters may come off as it relaxes, which leaves more than 12 outer ones, and those further ones are subtracted at water's own chemical potential. The solute's conformation isn't searched again among the waters, so it may keep an inner hydrogen bond that they would really open. A free ligand, or an ion with only water's ligands, usually has the mean of two or three independent searches. Any CCSD(T) value with outer waters is ωB97M-V's, plus what CCSD(T) changes in the reaction without them, in which each proton is for this counted as H₃O⁺ less H₂O. There is none if a species has another form among the waters.", "free_energies": "All methods share the terms for nuclear motion: a rigid rotor with B3LYP-D4's unscaled harmonic vibrations, from differences of its forces, with Grimme's free-rotor entropy for modes under about 100 cm⁻¹. Small imaginary wavenumbers, which waters' nearly free turns often give, count as real. The terms include the spin's multiplicity and the symmetry number, which for a complex and its clusters is that of its donors on the nearest ideal polyhedron, halved if it's chiral and its ligand isn't. A linear complex has the whole molecule's, if that is larger. Other forms, conformers and orbital degeneracy aren't counted. Solutes are at 1 mol/L, and water is the pure liquid.", "stand_ins": "So it searched again, with a closed-shell element standing in for the centre, for the forms of [CoCl(H₂O)₅]²⁺. DFT relaxed both results with the real element, and the second was taken if it was clearly lower or a new form.", "energies": "Final energies are single points by PySCF, in the def2-TZVPD basis with density fitting, in SMD's continuum of water at 25 °C, with SMD18's radii for Br and I and at least 2 Å for each metal. Elements past Kr have def2's scalar-relativistic core potentials, and there is no other relativity, no spin–orbit coupling and no counterpoise correction. The second continuum is C-PCM, with 1.2 times the van der Waals radii (1.32 Å for H, and at least 2.4 Å for metals) and no surface tensions. The values in a vacuum are on the same structures. There most ions with two or more negative charges don't bind their last electrons, which only the basis holds in. Open shells are unrestricted. Several fillings of the centre's open shell were tried where its levels lie close. ", "water": "With outer waters, a water molecule's chemical potential is the step from (H₂O)₁₂ to (H₂O)₁₃, by the means of about 16 searches of each. Without them, it's that of one molecule in the continuum, at 55.34 mol/L.", "protons": "With outer waters, the proton's chemical potential is calculated, as the step from (H₂O)₁₂ to H⁺(H₂O)₁₂. Without them it isn't calculated: its hydration free energy is −1112.5 kJ/mol, which Tissandier and colleagues derived from measurements (as given by Kelly, Cramer and Truhlar, J. Phys. Chem. B 111, 408).", "electrons": "The electron is at the standard hydrogen electrode, with H₂ gas at 1 bar calculated in the same method.", "properties": "Charges, spins and Wiberg's bond orders are of ωB97M-V's orbitals in SMD, in intrinsic atomic orbitals that are built on the free atoms' Hartree–Fock orbitals. The frontier levels are that calculation's too, where the lowest empty one is often a diffuse state, and the dipole is about the centre of mass.", "tests": "Of 464 species that were searched again with twice the starts, 13 came out over 14 kJ/mol lower with outer waters, which is 2.5 powers of ten in a constant, and 13 as much higher. The largest fall was 25 kJ/mol. Of 925 searches of outer waters on ions that had several, 1 ended over 25 kJ/mol above their middle one, or the lower of two. Such a stray is left out, but wouldn't be noticed in a complex with a ligand, which nearly always has only one. In 189 reactions with no outer waters, ωB97M-V/def2-QZVPPD was 2.9 kJ/mol from the main method on average (4.2% of their free energies' mean size). In 189 reactions with no outer waters, ωB97M-V by Psi4 was 0.9 kJ/mol from the main method on average (1.3% of their free energies' mean size).", "runs": "The runs below include those on rival forms, whose warnings needn't apply to the forms that are used."}, "results": [{"model": "with 12 outer waters", "equation": "[CoCl(H₂O)₅]²⁺ + e⁻ ⇌ [CoCl(H₂O)₅]⁺", "known_error": "Against 76 potentials that were measured, or follow from measured constants, ωB97M-V's values with 12 outer waters were 0.20 V off on average (34% of their mean size), with a mean error of +0.12. The other methods' average misses were: PBE0-D3(BJ) 0.19, r²SCAN-D4 0.31, CCSD(T) 0.08 (on 12). Between like-charged cases that differ only in the ion or the ligand, the 104 changes were off by 35% of their measured mean size, and 96% of the 83 of 0.2 V or more had the right sign. Within one oxidation state, the 46 changes were off by 14% of their measured mean size, and 100% of the 35 of 0.2 V or more had the right sign. The check of ωB97M-V, whose marks were 0.3 V, 50% and 85%, was passed. For the 13 with this case's charges, the mean error was +0.08, with a standard deviation of 0.17. For the 7 with this ion, the mean error was +0.07, with a standard deviation of 0.13. For the 6 with this ligand, the mean error was +0.02, with a standard deviation of 0.19.", "scatter": "Independent searches of one solute's outer waters scatter by about 6 kJ/mol, which here is a standard deviation of about 0.08 in the value.", "standard potential against the hydrogen electrode, in V": {"ωB97M-V": 1.88, "PBE0-D3(BJ)": 2.09, "r²SCAN-D4": 1.15}, "agreement": "The 3 methods agree in sign, and span 0.94, or 50% of ωB97M-V's value. They share the structures and the model of the water, whose errors aren't in that spread."}, {"model": "with no outer waters", "equation": "[CoCl(H₂O)₅]²⁺ + e⁻ ⇌ [CoCl(H₂O)₅]⁺", "known_error": "Against 76 potentials that were measured, or follow from measured constants, ωB97M-V's values with no outer waters were 0.47 V off on average (83% of their mean size), with a mean error of +0.43. The other methods' average misses were: PBE0-D3(BJ) 0.36, r²SCAN-D4 0.27, LC-ωPBE-D3(BJ) 0.44, CCSD(T) 0.29 (on 12). Between like-charged cases that differ only in the ion or the ligand, the 104 changes were off by 29% of their measured mean size, and 99% of the 83 of 0.2 V or more had the right sign. Within one oxidation state, the 46 changes were off by 18% of their measured mean size, and 100% of the 35 of 0.2 V or more had the right sign. The check of ωB97M-V, whose marks were 0.3 V, 50% and 85%, was missed. For the 13 with this case's charges, the mean error was +0.54, with a standard deviation of 0.17. For the 7 with this ion, the mean error was +0.54, with a standard deviation of 0.31. For the 6 with this ligand, the mean error was +0.51, with a standard deviation of 0.38.", "standard potential against the hydrogen electrode, in V": {"ωB97M-V": 2.49, "PBE0-D3(BJ)": 2.47, "r²SCAN-D4": 1.63, "LC-ωPBE-D3(BJ)": 2.3}, "agreement": "The 4 methods agree in sign, and span 0.86, or 35% of ωB97M-V's value. They share the structures and the model of the water, whose errors aren't in that spread.", "in_another_continuum": {"ωB97M-V in C-PCM": 2.9}}], "free_energy's_parts_kJ_per_mol, with H₂ as the reductant": {"ωB97M-V energy in a vacuum": 315.5, "ωB97M-V SMD solvation": 608.7, "the protons' cited hydration": -1112.5, "B3LYP-D4 nuclear motion, with spin and symmetry": -51.8, "total with no outer waters": -240.2, "ωB97M-V change to the model with outer waters": 59.2, "total with 12 outer waters": -180.9}, "species": [{"species": "[CoCl(H₂O)₅]²⁺", "spin": "singlet", "spins_tried": ["singlet", "quintet"], "coordination_number": 6, "shape": "octahedral", "opposite_each_other": ["Cl and H₂O", "H₂O and H₂O", "H₂O and H₂O"], "bonds_to_the_centre": [{"donor": "Cl", "B3LYP-D4_lengths_Å": [2.213], "ωB97M-V_bond_orders": [0.6]}, {"donor": "H₂O", "B3LYP-D4_lengths_Å": [1.919, 1.92, 1.922, 1.923, 1.962], "ωB97M-V_bond_orders": [0.35, 0.35, 0.35, 0.35, 0.27]}], "ωB97M-V_charges_e": {"Co": 1.43, "Cl": -0.53, "H₂O, on average": 0.22}, "most_positive_proton": {"on": "O", "ωB97M-V_charge_e": 0.458, "B3LYP-D4_bond_length_Å": 0.976}, "ωB97M-V_levels_eV": {"highest filled": -10.973, "lowest empty": -1.569}, "ωB97M-V_dipole_D": 8.28, "ωB97M-V_SMD_solvation_energy_kJ_per_mol": -978.8, "B3LYP-D4_zero_point_energy_kJ_per_mol": 345.0, "symmetry_number": 4, "searched": {"relaxations by the learned potential": 792, "constitutions ranked by DFT": 15, "forms that DFT began to relax": 21}, "other_forms": [{"form": "[CoCl(H₂O)₅]²⁺", "spin": "quintet", "shape": "octahedral", "donors": {"Cl": 1, "H₂O": 5}, "free_energy_above_it_with_no_outer_waters_kJ_per_mol": {"ωB97M-V": 34.2, "PBE0-D3(BJ)": -6.9, "r²SCAN-D4": 19.0, "LC-ωPBE-D3(BJ)": 33.8}}], "B3LYP-D4_harmonic_wavenumbers_cm⁻¹": "56i 86 106 132 158 164 173 205 216 220 224 254 259 264 344 428 438 461 493 503 620 637 652 657 687 787 795 802 832 842 1578 1582 1585 1590 1598 3679 3685 3688 3695 3701 3752 3756 3759 3763 3773", "B3LYP-D4_atoms_Å": "Co 0.000 0.000 0.000; Cl 0.722 1.215 -1.704; O -0.839 -1.287 -1.155; O -0.690 -1.055 1.503; O -1.647 0.986 0.039; O 1.621 -1.027 0.010; O 0.778 1.186 1.299; H 2.159 -0.914 -0.797; H -1.745 -1.020 -1.401; H -1.592 1.875 -0.358; H 0.788 2.125 1.036; H -0.103 -1.063 2.281; H 1.471 -1.986 0.108; H -0.367 -1.445 -1.994; H -0.843 -1.989 1.268; H 1.705 0.954 1.498; H -1.992 1.108 0.944", "its_clusters_with_outer_waters": [{"hydrogen_bonds_given_to_the_outer_waters": 9, "hydrogen_bonds_taken_from_them": 1, "ωB97M-V_charge_on_them_e": 0.8, "B3LYP-D4_bonds_to_the_centre_Å": {"Cl": [2.262], "H₂O": [1.915, 1.922, 1.923, 1.932, 1.933]}, "ωB97M-V_chemical_potential_less_that_with_no_outer_waters_kJ_per_mol": -73.7}], "the_first_cluster's_B3LYP-D4_atoms_Å": "Co 0.000 0.000 0.000; Cl 0.375 0.491 -2.176; O -1.343 -1.278 -0.547; O -0.416 -0.417 1.830; O -1.368 1.339 0.033; O 1.333 -1.398 0.030; O 1.358 1.236 0.569; H 1.981 -1.381 -0.734; H -2.144 -1.287 0.080; H -1.074 2.284 -0.130; H 1.033 1.981 1.154; H 0.255 -0.177 2.524; H 0.933 -2.310 0.051; H -1.678 -1.035 -1.425; H -0.649 -1.373 2.002; H 2.064 0.772 1.094; H -1.884 1.336 0.888; O 3.125 -0.215 1.999; H 4.088 -0.120 1.922; H 2.894 -1.024 1.506; O 0.290 -3.879 0.200; H -0.166 -4.179 -0.604; H 0.934 -4.576 0.403; O -1.241 -2.907 2.303; H -0.805 -3.376 1.557; H -2.120 -2.618 1.978; O 0.597 3.278 2.108; H 0.065 2.912 2.860; H 1.340 3.754 2.509; O -0.703 3.885 -0.214; H -0.056 4.073 -0.911; H -0.188 3.882 0.626; O -5.796 -1.751 0.239; H -6.396 -2.149 0.891; H -6.254 -0.947 -0.053; O 1.156 -0.017 3.956; H 2.014 -0.068 3.484; H 0.953 -0.932 4.275; O -2.827 1.253 2.280; H -3.532 1.915 2.350; H -2.179 1.467 2.994; O 0.373 -2.561 4.570; H -0.273 -2.729 3.849; H -0.125 -2.681 5.393; O -0.793 1.938 4.022; H -0.955 2.321 4.897; H -0.102 1.246 4.145; O -3.270 -1.329 1.202; H -3.224 -0.462 1.662; H -4.199 -1.439 0.884; O 3.045 -1.325 -1.989; H 2.615 -0.622 -2.508; H 3.908 -0.959 -1.739"}, {"species": "[CoCl(H₂O)₅]⁺", "spin": "quartet", "spins_tried": ["quartet"], "ωB97M-V_⟨S²⟩": 3.755, "coordination_number": 6, "shape": "octahedral", "opposite_each_other": ["Cl and H₂O", "H₂O and H₂O", "H₂O and H₂O"], "bonds_to_the_centre": [{"donor": "Cl", "B3LYP-D4_lengths_Å": [2.375], "ωB97M-V_bond_orders": [0.29]}, {"donor": "H₂O", "B3LYP-D4_lengths_Å": [2.139, 2.143, 2.144, 2.151, 2.157], "ωB97M-V_bond_orders": [0.15, 0.15, 0.14, 0.15, 0.14]}], "ωB97M-V_charges_e": {"Co": 1.39, "Cl": -0.8, "H₂O, on average": 0.08}, "ωB97M-V_spin_on_the_centre": 2.79, "most_positive_proton": {"on": "O", "ωB97M-V_charge_e": 0.434, "B3LYP-D4_bond_length_Å": 0.971}, "ωB97M-V_levels_eV": {"highest filled": -9.648, "lowest empty": 0.433}, "ωB97M-V_dipole_D": 12.44, "ωB97M-V_SMD_solvation_energy_kJ_per_mol": -370.1, "B3LYP-D4_zero_point_energy_kJ_per_mol": 323.8, "symmetry_number": 4, "searched": {"relaxations by the learned potential": 396, "constitutions ranked by DFT": 15, "forms that DFT began to relax": 12}, "other_forms": [{"form": "[CoCl(H₂O)₄]⁺", "spin": "quartet", "shape": "trigonal bipyramidal", "donors": {"Cl": 1, "H₂O": 4}, "free_energy_above_it_with_no_outer_waters_kJ_per_mol": {"ωB97M-V": 13.5, "PBE0-D3(BJ)": 8.6, "r²SCAN-D4": 13.1, "LC-ωPBE-D3(BJ)": 7.3}}], "B3LYP-D4_harmonic_wavenumbers_cm⁻¹": "55 67 97 103 114 121 128 129 139 141 143 160 174 190 212 236 289 302 313 325 382 411 417 423 441 527 545 555 570 636 1573 1582 1583 1585 1590 3745 3749 3750 3751 3753 3820 3824 3825 3826 3830", "B3LYP-D4_atoms_Å": "Co 0.000 0.000 0.000; Cl 1.924 -1.167 0.759; O -1.083 -0.269 1.824; O 0.973 0.431 -1.876; O -0.856 -1.802 -0.803; O 0.645 1.950 0.611; O -1.729 0.994 -0.789; H -2.026 -0.037 1.790; H -1.051 -1.168 2.190; H 0.370 0.529 -2.631; H 1.612 -0.250 -2.144; H -1.691 -2.069 -0.385; H -0.258 -2.560 -0.685; H 1.610 2.041 0.675; H 0.305 2.224 1.479; H -2.584 0.757 -0.396; H -1.690 1.964 -0.762", "its_clusters_with_outer_waters": [{"hydrogen_bonds_given_to_the_outer_waters": 10, "hydrogen_bonds_taken_from_them": 7, "ωB97M-V_charge_on_them_e": 0.33, "B3LYP-D4_bonds_to_the_centre_Å": {"Cl": [2.493], "H₂O": [2.118, 2.123, 2.145, 2.152, 2.185]}, "ωB97M-V_chemical_potential_less_that_with_no_outer_waters_kJ_per_mol": -21.5}], "the_first_cluster's_B3LYP-D4_atoms_Å": "Co 0.000 0.000 0.000; Cl 2.100 -1.131 0.724; O -0.973 -0.136 1.952; O 0.779 0.280 -1.979; O -0.806 -1.937 -0.292; O 0.693 1.953 0.464; O -1.840 0.846 -0.728; H -1.938 -0.262 1.802; H -0.652 -0.940 2.434; H 0.476 1.096 -2.455; H 0.552 -0.470 -2.584; H -1.741 -2.080 -0.564; H -0.247 -2.573 -0.783; H 1.635 2.190 0.244; H 0.549 2.171 1.418; H -2.594 0.658 -0.125; H -1.767 1.829 -0.838; O -3.450 -2.153 -1.034; H -3.283 -1.700 -1.894; H -3.867 -3.003 -1.241; O 0.255 -2.308 3.024; H 1.007 -2.124 2.421; H 0.611 -2.175 3.916; O -2.400 -0.581 -3.045; H -2.167 -0.020 -2.268; H -1.584 -1.096 -3.225; O -0.001 2.164 3.086; H -0.683 2.830 3.259; H -0.492 1.341 2.854; O -0.060 2.458 -3.393; H 0.606 2.902 -3.938; H -0.761 2.133 -4.019; O -3.566 -0.332 1.021; H -3.718 -1.058 0.373; H -4.434 -0.078 1.366; O -1.123 3.441 -1.044; H -0.763 3.255 -1.942; H -0.406 3.126 -0.450; O -2.007 1.379 -4.936; H -2.799 1.930 -5.023; H -2.258 0.658 -4.307; O 1.286 -3.298 -1.503; H 1.510 -4.226 -1.332; H 1.807 -2.770 -0.862; O 0.079 -1.859 -3.513; H 0.536 -2.518 -2.944; H 0.480 -1.932 -4.391; O 3.527 0.374 -1.789; H 3.614 -0.244 -1.042; H 2.555 0.345 -1.965; O 3.220 2.604 -0.213; H 3.434 1.867 -0.838; H 3.237 3.410 -0.752"}], "run_times": ["a search by a learned potential (OrbMol-v2, with a cheap continuum), with single points by B3LYP-D4 in C-PCM water in PySCF, 6 runs (3 to 20 atoms): 18 to 274 s each on 8 vCPUs (AMD EPYC, Intel Xeon).", "relaxation of the likeliest forms by B3LYP-D4 in C-PCM water, in PySCF, 7 runs (17 to 20 atoms): 523 to 1,760 s each on 8 vCPUs (AMD EPYC, Intel Xeon).", "a search by a learned potential (OrbMol-v2, with a cheap continuum), with single points and forces by B3LYP-D4 in C-PCM water in PySCF, 3 runs (17 to 20 atoms): 102 to 717 s each on 8 vCPUs (AMD EPYC, Intel Xeon).", "a search by a learned potential (OrbMol-v2, with a cheap continuum and a closed-shell stand-in for the centre), with single points and forces by B3LYP-D4 in C-PCM water in PySCF (17 atoms): 211 s on 8 vCPUs (Intel Xeon).", "relaxation of the likeliest forms by B3LYP-D4 in C-PCM water, in PySCF (3 atoms): 17 s on 4 vCPUs (AMD EPYC).", "vibrations by B3LYP-D4 in C-PCM water, in PySCF, 2 runs (2 to 3 atoms): 5 to 7 s each on 4 vCPUs (AMD EPYC).", "def2-TZVPD single points in PySCF, in four functionals in SMD water, and in ωB97M-V also in C-PCM and a vacuum, 11 runs (2 to 17 atoms): 5 to 973 s each on 4 vCPUs (AMD EPYC, Intel Xeon).", "vibrations by B3LYP-D4 in C-PCM water, in PySCF, 5 runs (14 to 17 atoms): 224 to 365 s each on 16 vCPUs (AMD EPYC, Intel Xeon).", "a search of outer waters by a learned potential (OrbMol-v2, with a cheap continuum), 2 runs (53 atoms): 598 to 1,203 s each on 32 vCPUs (AMD EPYC, Intel Xeon).", "relaxation with outer waters by B3LYP-D4 in C-PCM water, in PySCF, 2 runs (53 atoms): 1,043 to 1,276 s each on 16 vCPUs (AMD EPYC, Intel Xeon).", "vibrations with outer waters by B3LYP-D4 in C-PCM water, in PySCF, 5 runs (53 atoms): 1,598 to 3,059 s each on 32 vCPUs (AMD EPYC).", "def2-TZVPD single points in PySCF, in three functionals in SMD water, 2 runs (53 atoms): 1,212 to 1,807 s each on 16 vCPUs (AMD EPYC).", "relaxation by B3LYP-D4 in C-PCM water, in PySCF (2 atoms): 17 s on 4 vCPUs (AMD EPYC)."]}